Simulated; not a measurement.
{"formula": "CuBr", "space_group": "F-43m", "property": "relaxed structure and ground state", "method": {"name": "PBE", "program": "dft", "in_general": "The crystal is relaxed with density functional theory in a plane-wave PAW code, using PBE, a GGA functional, with spin. DFT starts from a learned potential's guess (PET-MAD or PET-OMat) where that lies near the starting structure, and from the starting structure too where the guess goes far. A few collinear magnetic orders are tried wherever a moment survives, and the relaxation keeps the starting symmetry unless such an order lowers it. All this is at 0 K, for perfectly ordered crystals, without zero-point energy, spin–orbit coupling, a Hubbard U or long-range dispersion forces."}, "values": {"volume_Å3_per_atom": 23.42, "density_g_per_cm3": 5.09, "formation_energy_eV_per_atom": -0.239, "band_gap_eV": 0.43, "least_direct_gap_eV": 0.43, "magnetic_order": "none"}, "structure": {"cell": {"a": 5.722}, "sites": [["Cu", "4a", 0, 0, 0], ["Br", "4c", 0.25, 0.25, 0.25]], "relaxed_in": "PBE", "starting_structure": "a measured one from the Crystallography Open Database", "before_relaxation": {"space_group": "F-43m", "cell": {"a": 5.695}, "sites": [["Cu", "4a", 0, 0, 0], ["Br", "4c", 0.25, 0.25, 0.25]]}}, "measured": ["Measured at an unlisted temperature: a = 5.695 Å (Hull and Keen, Physical Review B, 1994; COD 9013929). The relaxed volume is 1.4% larger."], "notes_on_the_results": {"notes": ["Relaxed CuBr: space group F-43m, 2 atoms in the primitive cell, 23.42 Å³ per atom, 5.09 g/cm³", "Neighbours: Cu has 4 Br at 2.48 Å [CuBr₄ tetrahedron]. Br has 4 Cu at 2.48 Å.", "Formation energy: −0.239 eV per atom, from fcc Cu (space group Fm-3m) and solid Br₂ (space group Cmce).", "Magnetism: no moments. No lower state came from starting with parallel or opposed spins.", "Band gap (PBE): 0.43 eV, direct, at Γ."]}, "run_times": {"this_calculation": ["PBE single point, 5 runs: from 1 s (2 atoms, 6×6×6 k-mesh, light settings) to 5 s (2 atoms, 6×6×6 k-mesh, spin-polarised) on 4 vCPUs (Intel Xeon), summing to 14 s.", "PBE relaxation (2 atoms, 432 k-points, 5 steps): 13 s on 4 vCPUs (Intel Xeon).", "PBE single point with band energies, 2 runs (2 atoms, 8×8×8 k-mesh): 2 s (bands at 2 k-points) and 3 s (bands at 96 k-points) on 4 vCPUs (Intel Xeon).", "Together these used 2.1 vCPU-minutes."]}}